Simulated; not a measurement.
{"film": "amorphous InGaZnO₄ of low density (5.24 g/cm³)", "defect": "an oxygen vacancy", "method": "Plane-wave PAW DFT in VASP 6.6.1, with the potentials In_d, Ga_d_GW, Zn, O and H, at 450 eV, in a periodic amorphous cell of about 72 metal atoms, made self-consistent at the one k-point (¼, ¼, ¼). Each run begins with a rough one in PBEsol, which in a charged cell gives a BRMIX warning, as it starts from neutral atoms. Every run is a single point at a structure that r²SCAN relaxed in our DFT code, in a cell that a learned potential had quenched. A defect's structure is a minimum from a search about one site. It needn't be the lowest there, nor its charge the stable one. The cell has one defect for about 100 O, and a uniform background cancels any charge. Its O are matched to the perfect film's by the least movement, which also names any vacant site, and a distance from the defect is from the nearest of that site and its H. r²SCAN and LAK are meta-GGAs, and HSE06 is a screened hybrid. A shift is a core electron's binding energy, as XPS sees it, less its element's mean in the perfect cell. An initial-state shift has no hole, and is that of the depth of r²SCAN's 1s level, for the metals too. A shift with the hole comes from the cost in total energy of taking an electron from one atom's O 1s, In 3d, Ga 2p or Zn 2p shell and out of the cell, while the valence electrons relax, without spin, and the atoms and the other core electrons are held. That cost less the 1s level's depth is set against its mean over eight O, or two atoms of that metal, drawn at random from the perfect cell, and the difference is added to the initial-state shift. A defect's cell is aligned with the perfect one on the levels of the half of the atoms that lie furthest from the defect. The atoms described are any hydroxyl's O, the nearest metal to any H on metal and, where electrons are trapped, the nearby metal or pair of metals whose spheres gain most s electrons in r²SCAN. Beside an H, those must also match the metals that hold the electrons in our DFT code. If that leaves no O or no metal, the most changed one is added, which is that within 4 Å whose 1s level the defect moves most, up or down. In, Ga and Zn count as bonded to O within 2.65, 2.35 and 2.5 Å, and to H within 2.45, 2.2 and 2.25, and H to O within 1.3.", "film's_making": "The film is modelled by 8 cubic, periodic and stoichiometric cells of 168 atoms, with no surface and no hydrogen of their own. A learned potential cooled each from a melt, at 10 K/ps from 1,900 to 700 K, in a swollen box that it then released, which left it less dense, with wider voids. r²SCAN relaxed the cells to zero pressure, though a cube keeps a shear stress of about 1 GPa, and aged them: it put a vacancy (neutral, and +2) or a proton at each O, or a hydride beside each metal atom, relaxed, undid that and relaxed again, and kept any form that was over 0.04 eV lower with no O–O or metal–metal bond. A wider search can still find lower ones. A sputtered or ALD film isn't made so, and its structure may differ.", "known_errors": "An initial-state shift can have the wrong sign beside a defect: in our first 450 or so defects, r²SCAN's hole added 0.4 to 1.0 eV at a hydroxyl, and took 0.3 to 1.0 eV from a metal with trapped electrons, 0.2 ± 0.1 from a hydride's metal and 0.1 ± 0.2 from an O beside a vacancy. Beside a charged defect that was alone, with no free carriers, the shifts would be roughly 0.2 eV higher for each positive charge and lower for each negative one, which can be 100% of them, and that isn't added. The few drawn atoms leave the zero of the shifts with a hole unsure by about 0.04 eV, or 8% of a shift of 0.5 eV. In five defects' cells, a cutoff of 600 eV or four k-points moved r²SCAN's shifts by at most 0.01 eV, or 2% of their mean size. Between gases, such shifts were within about 5% of those of PySCF with all electrons, though each metal had only two or three gases. No larger cell was tried, and no second code has repeated a film.", "lab_check": "Against hydroxyls' measured O 1s shifts in eight crystalline hydroxides and oxyhydroxides, r²SCAN's were 14% (0.16 eV) off on average, mostly too small, which passes our bar of 25%. LAK's and HSE06's were 12% off. In amorphous InGaZnO₄, ZnGa₂O₄ and ZnAl₂O₄, seven separations of O 1s from a metal's line, less the same in that metal's own oxide, were 92% (0.23 eV) off in r²SCAN, which misses that bar, though the sources themselves scatter by 0.1 to 0.3 eV. The shifts of metal–metal bonds in GaSe and InSe had the right sign and were 33% too small, but are too few for a test. No shift at a vacancy or a hydride was checked.", "series": "XPS shifts: oxygen vacancies in amorphous InGaZnO₄ of low density (5.24 g/cm³)", "cell": {"name": "cell 5, site 151", "atoms_with_no_defect": "In24 Ga24 Zn24 O96", "side_Å": 13.19, "film's_density_g/cm³": 5.24}, "charge": "0", "metals_about_the_vacant_site_in_the_perfect_film": "Ga2Zn", "atoms_within_4_Å_of_the_defect_or_described_below,_by_their_numbers_in_this_cell,_xyz_in_Å": "the vacant site: 0.00 0.00 0.00; Zn 70: 1.08 0.22 -1.04; Ga 42: 0.74 -0.07 1.36; O 94: -0.11 1.67 -1.71; Ga 25: -1.86 0.79 -1.57; O 96: -0.71 0.14 2.74; O 76: -2.17 1.85 -0.03; O 100: 1.27 -1.38 -2.18; O 108: 1.41 -1.44 2.53; O 153: 2.85 1.04 -1.19; O 131: 2.29 1.13 2.08; In 10: -0.63 3.27 -0.18; O 111: -3.15 -0.47 -1.00; O 137: -1.50 -0.64 -2.95; O 102: -0.49 -3.34 0.64; O 157: -0.10 3.02 1.98; O 163: 3.33 -1.40 0.26; In 23: -2.86 -0.03 2.48; Ga 44: -0.07 -1.76 -3.36; O 79: -2.27 -2.07 2.45; In 9: 3.82 0.82 0.60; In 8: 2.70 -2.58 -1.37", "about_this_form": ["The film doesn't go back once this defect is undone, so its changes include a lasting rearrangement."], "atoms": [{"line": "O 1s of atom 137", "is": "the most changed O within 4 Å", "neighbours_(and_how_many_O_each_metal_has)": "Ga at 1.86 Å (4 O), Ga at 2.02 Å (5 O), In at 2.24 Å (6 O), In at 2.37 Å (5 O)", "from_the_defect_Å": 3.37, "in_the_perfect_film": "Ga at 1.91 Å (4 O), Ga at 1.91 Å (4 O), In at 2.33 Å (5 O), In at 2.42 Å (6 O)", "moved_from_there_Å": 0.32, "initial-state_shift_in_r²SCAN_eV": -0.17, "of_which_the_change_from_the_perfect_film_eV": -0.79, "shift_with_the_hole_eV": {"r²SCAN": -0.15, "LAK": -0.12, "HSE06": -0.12}}, {"line": "Ga 2p of atom 42", "is": "a metal with a share of the trapped electrons", "neighbours": "O at 1.92, 2.01 and 2.09 Å; nearest metal Zn at 2.44 Å", "from_the_defect_Å": 1.55, "in_the_perfect_film": "O at 1.84, 1.93, 1.93, 2.06 and 2.13 Å; nearest metal Zn at 2.94 Å", "moved_from_there_Å": 0.68, "s_electrons_gained_in_r²SCAN": 0.24, "initial-state_shift_in_r²SCAN_eV": 0.12, "of_which_the_change_from_the_perfect_film_eV": -0.34, "shift_with_the_hole_eV": {"r²SCAN": -0.35, "LAK": -0.31, "HSE06": -0.42}}, {"line": "Zn 2p of atom 70", "is": "a metal with a share of the trapped electrons", "neighbours": "O at 1.95, 1.97 and 1.99 Å; nearest metal Ga at 2.44 Å", "from_the_defect_Å": 1.52, "in_the_perfect_film": "O at 1.91, 1.93, 2.00 and 2.04 Å; nearest metal Ga at 2.95 Å", "moved_from_there_Å": 0.58, "s_electrons_gained_in_r²SCAN": 0.05, "initial-state_shift_in_r²SCAN_eV": 0.15, "of_which_the_change_from_the_perfect_film_eV": 0.33, "shift_with_the_hole_eV": {"r²SCAN": -0.48, "LAK": -0.55, "HSE06": -0.54}}], "other_atoms_within_4_Å": {"columns": "the atom (and its neighbours), its distance from the defect in Å, its initial-state shift in r²SCAN, and the change in that from the perfect film, in eV", "rows": ["O 94 (InGaZn2, was In2Zn2) 2.39 -0.22 0.14", "Ga 25 (5 O, was 4 O) 2.56 -0.20 -0.50", "O 96 (In2GaZn) 2.84 0.25 -0.34", "O 76 (In2Ga) 2.86 -0.36 -0.38", "O 100 (InGaZn) 2.88 0.00 -0.25", "O 108 (In3Ga) 3.23 -0.02 0.01", "O 153 (In2Zn) 3.25 -0.66 -0.05", "O 131 (In3Ga) 3.30 0.27 -0.09", "In 10 (6 O) 3.34 -0.37 0.03", "O 111 (InGa2) 3.34 -0.38 -0.58", "O 102 (InGa2) 3.44 0.13 0.05", "O 157 (In2Zn2, was In2GaZn) 3.61 -0.31 -0.33", "O 163 (In3Zn) 3.63 -0.25 -0.12", "In 23 (5 O) 3.79 0.12 -0.21", "Ga 44 (4 O) 3.80 -0.16 -0.42", "O 79 (In2Ga) 3.93 -0.10 -0.09", "In 9 (5 O) 3.95 -0.04 0.07", "In 8 (4 O) 3.98 0.23 -0.09"]}, "initial-state_shifts_in_r²SCAN_of_the_cell's_95_O": {"mean_change_from_the_perfect_film_of_the_13_within_4_Å_eV": -0.22, "greatest_eV": {"here": 1.15, "at_the_same_sites_in_the_perfect_film": 1.01}, "number_over_+0.8_eV": {"here": 2, "at_the_same_sites_in_the_perfect_film": 1}}, "mean_seconds_for_one_hole_on_16_vCPUs,_with_the_last_two_starting_from_r²SCAN's_orbitals": {"the start in PBEsol": 286, "r²SCAN": 532, "LAK": 611, "HSE06": 2956}, "run_times": ["r²SCAN ground state, with core levels and field gradients, in VASP, 2 runs (167 to 168 atoms): 764 to 807 s each on 16 vCPUs (AMD EPYC, Intel Xeon).", "single points with a core hole in r²SCAN, then LAK, then HSE06, in VASP, 3 runs (167 atoms): 3,329 to 5,159 s each on 16 vCPUs (AMD EPYC).", "LAK ground state, with core levels and field gradients, in VASP (167 atoms): 759 s on 16 vCPUs (AMD EPYC).", "HSE06 ground state, with core levels and field gradients, in VASP (167 atoms): 3,135 s on 16 vCPUs (Intel Xeon)."]}